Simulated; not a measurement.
{"formula": "AgBi2SbTe4", "space_group": "P2/m", "property": "relaxed structure and formation energy", "method": {"name": "r²SCAN+rVV10", "program": "dft"}, "notes": ["A learned potential took the relaxation's first steps, and DFT finished it. No distortion of lower symmetry was looked for, except any that an order of spins or orbitals brings, so the crystal may be unstable against one.", "The values with spin–orbit coupling rest on a further run, with no atom moved. All the others leave it out.", "The hull is built from a list of measured and predicted phases of these elements, in the same method. Most of those were relaxed by a learned potential and then loosely by DFT, which in a few left the potential's cell as it was.", "In our tests the cohesive energies of 22 transition metals missed by 0.4 eV per atom on average, and a compound carries its elements' errors in proportion.", "Without spin–orbit coupling, which lowers free atoms of Tl, Pb, Bi and Po, the cohesive energy is too high.", "A label such as Bi1 counts that element's sites, in the structure's order.", "Our list of phases has no other structure of this formula, so none was compared."], "values": {"formation_energy_eV_per_atom": -0.094, "energy_above_hull_meV_per_atom": 103, "cohesive_energy_eV_per_atom": 2.73, "band_gap_eV": 0.0, "states_at_fermi_level_per_eV_per_atom": null, "unenhanced_sommerfeld_coefficient_mJ_per_K2_per_mol_of_atoms": null, "density_g_per_cm3": 7.9, "volume_Å3_per_atom": 30.43, "magnetic_order": "none", "formation_energy_with_spin_orbit_eV_per_atom": -0.093, "band_gap_with_spin_orbit_eV": 0.0, "states_at_fermi_level_with_spin_orbit_per_eV_per_atom": null, "dimensions_of_bonding": 3, "is_polar": false, "nearest_neighbours_Å": {"Ag–Te": 3.04, "Sb–Te": 3.09, "Bi–Te": 3.16}, "neighbours": {"Ag": "6 Te (2 at 3.04 and 4 at 3.05 Å) [AgTe₆ octahedron]", "Bi1": "6 Te at 3.16 Å [BiTe₆ octahedron, angles 87 to 93°]", "Bi2": "6 Te at 3.20 Å [BiTe₆ octahedron, angles 85 to 95°]", "Sb": "6 Te at 3.09 Å [SbTe₆ octahedron]", "Te1": "1 Ag at 3.04 Å, 2 Sb at 3.09 Å and 3 Bi (2 at 3.16 and 1 at 3.20 Å)", "Te2": "2 Ag at 3.05 Å, 1 Sb at 3.09 Å and 3 Bi (1 at 3.16 and 2 at 3.20 Å)"}, "lowest_mixture_of_other_formulas": [{"formula": "Bi2Te3", "space_group": "R-3m", "share_of_atoms": 0.59, "formation_energy_eV_per_atom": -0.268, "structure_is_from": "the Materials Project"}, {"formula": "Ag2Te", "space_group": "P2_1/c", "share_of_atoms": 0.188, "formation_energy_eV_per_atom": -0.081, "structure_is_from": "the Materials Project"}, {"formula": "BiSb3Te6", "space_group": "Cm", "share_of_atoms": 0.139, "formation_energy_eV_per_atom": -0.167, "structure_is_from": "the Materials Project"}, {"formula": "Sb", "share_of_atoms": 0.083}], "energy_above_that_mixture_meV_per_atom": 103}, "structure": {"cell": {"a": 7.647, "b": 4.333, "c": 7.742, "beta": 108.35}, "sites": [["Ag", "1a", 0, 0, 0], ["Bi", "1f", 0, 0.5, 0.5], ["Bi", "1g", 0.5, 0, 0.5], ["Sb", "1e", 0.5, 0.5, 0], ["Te", "2m", 0.2486, 0, 0.7613], ["Te", "2n", 0.2414, 0.5, 0.2361]], "relaxed_in": "r²SCAN+rVV10", "before_relaxation": {"source": "a calculated one from the Alexandria database", "space_group": "P2/m", "cell": {"a": 7.728, "b": 4.375, "c": 7.815, "beta": 107.6}, "sites": [["Ag", "1a", 0, 0, 0], ["Bi", "1f", 0, 0.5, 0.5], ["Bi", "1g", 0.5, 0, 0.5], ["Sb", "1e", 0.5, 0.5, 0], ["Te", "2m", 0.2492, 0, 0.761], ["Te", "2n", 0.2435, 0.5, 0.2374]]}}, "notes_on_the_results": {"notes": ["Through its 6 Te, Ag shares edges with 2 Ag, 6 Bi and 4 Sb, and corners with 6 Bi. Through its 6 Te, Bi1 shares edges with 4 Ag, 6 Bi and 2 Sb, and corners with 6 Sb. Through its 6 Te, Bi2 shares edges with 2 Ag, 6 Bi and 4 Sb, and corners with 6 Ag. Through its 6 Te, Sb shares edges with 4 Ag, 6 Bi and 2 Sb, and corners with 6 Bi.", "The formation energy is relative to fcc Ag, rhombohedral Bi, rhombohedral Sb and trigonal Te.", "No lower state came from starting with parallel or opposed spins.", "No value is given for the states at the Fermi level or the Sommerfeld coefficient, since the k-mesh may be too coarse for them."], "on_the_method": {"known_error": "On compounds with a large volume per atom in our tests, it missed measured formation enthalpies by 0.06 eV per atom and volumes by 1.7% on average. Its competing phases and elements may have used any of our builds. Put on one zero, their energies agreed within 0.13 meV per atom in nine of ten, but about one magnetic run in fifty ended in another state."}}, "run_times": {"relaxation_and_ground_state": ["The learned potential PET-MAD, first guess at the structure, which DFT may not use (8 atoms): 13 s on 4 vCPUs (Intel Xeon).", "r²SCAN+rVV10 single point, 2 runs (8 atoms): 12 s (128 k-points, light settings) and 14 s (36 k-points, spin-polarised) on 4 vCPUs (AMD EPYC).", "r²SCAN+rVV10 single point, 8 runs: from 8 s (8 atoms, 128 k-points, spin-polarised, light settings) to 21 s (16 atoms, 64 k-points, spin-polarised, light settings) on 16 vCPUs, summing to 1.8 min.", "r²SCAN+rVV10 relaxation, 2 runs (8 atoms): 16 s (144 k-points, 5 steps) and 20 s (378 k-points, 6 steps) on 16 vCPUs (AMD EPYC).", "r²SCAN+rVV10 single point with band energies (8 atoms, 200 k-points, bands at 265 k-points): 11 s on 16 vCPUs (AMD EPYC).", "r²SCAN+rVV10 single point with density of states (8 atoms, 80 k-points, 640-point k-mesh for the density of states): 12 s on 16 vCPUs (AMD EPYC).", "r²SCAN+rVV10+SOC single point with density of states (8 atoms, 80 k-points, 640-point k-mesh for the density of states): 32 s on 16 vCPUs (AMD EPYC).", "Together these used 56 vCPU-minutes."]}}